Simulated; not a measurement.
{"formula": "Pu2Ti2O7", "space_group": "C2/m", "property": "band gap", "method": {"name": "HSE06, without phonons or spin–orbit coupling", "program": "dft", "known_error": "We have no test on such magnets, and in our tests on four magnetic dioxides of actinides HSE06 missed the measured gap by 0.3 eV on average."}, "notes": ["Whether the gap is direct is judged in the zone of the magnetic cell, which is twice as large as the crystal's primitive cell and folds its bands.", "Spin–orbit coupling, which is left out, splits a partly filled f shell, and may change this gap markedly.", "The remaining notes are on the crystal's structure and ground state.", "A partly filled 5f shell has several states in r²SCAN, and a calculation can end in one that is up to 0.1 eV per atom above the lowest, with another gap and another ranking of the magnetic orders.", "r²SCAN puts the filled 5f levels of plutonium too high and the empty ones too low, so the real gap may be much wider than r²SCAN's, as it was by 1.5 to 2 eV in our tests of three dioxides.", "r²SCAN can choose the wrong magnetic order, or give one to a crystal that really has none."], "caution": "The crystal's structure or ground state is in some doubt; see the notes after the results.", "values": {"band_gap_eV": 3.04, "gap_type": "direct", "least_direct_gap_eV": 3.04, "band_gap_with_spin_orbit_eV": null}, "structure": {"cell": {"a": 7.107, "b": 9.609, "c": 5.201, "beta": 101.6}, "sites": [["Pu", "4g", 0, 0.3077, 0], ["Ti", "4i", 0.2355, 0, 0.4082], ["O", "2c", 0, 0, 0.5], ["O", "4i", 0.4096, 0, 0.7219], ["O", "8j", 0.2398, 0.1579, 0.2147]], "relaxed_in": "r²SCAN", "starting_structure": "a calculated one from the Open Quantum Materials Database"}, "ground_state": {"method": "r²SCAN", "program": "dft", "energy_above_hull_meV_per_atom": 94, "band_gap_eV": 0.82, "band_gap_with_spin_orbit_eV": 0.7, "magnetic_order": "antiferromagnetic"}, "notes_on_the_results": {"notes": ["HSE06 with spin–orbit coupling isn't set up here for magnets. The change that the coupling makes in r²SCAN would leave a gap of 2.92 eV, but what it does to this partly filled shell there needn't hold in HSE06.", "The remaining notes are on the crystal's structure and ground state.", "The crystal lies 94 meV per atom above another structure of this formula, one built by analogy in space group Fd-3m.", "The ground state's moments on plutonium are the spins alone, without the orbital moments that spin–orbit coupling brings. The real moments on plutonium, and their order, may be quite different, or they may vanish."]}, "run_times": {"this_property": ["HSE06 single point with band energies, 2 runs (22 atoms, 24 k-points, bands at 4 k-points, spin-polarised): 16 to 20 min each on 16 vCPUs (Intel Xeon).", "PBEsol+U single point, 2 runs (22 atoms, 8 k-points, spin-polarised): 11 s to 2.8 min each on 4 vCPUs (Intel Xeon).", "PBEsol+U search for the lowest filling of the orbitals (22 atoms, 8 k-points, spin-polarised, light settings): 1.9 min on 4 vCPUs (Intel Xeon).", "Together these used 9.8 vCPU-hours."]}}